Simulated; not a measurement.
{"formula": "Ag2TeS3", "space_group": "Cc", "property": "point defect", "of": {"defect": "interstitial S"}, "method": {"name": "HSE06 supercell at one k-point, with the atoms held where r²SCAN left them after a search in PBEsol, and corrected for its size", "program": "VASP 6.6.1, with our DFT code for the band gap and the permittivities, and pydefect 0.10.1 for the correction"}, "notes": ["Charges from +2 to −2 were calculated, in a supercell of 48 atoms whose images lie 11.4 Å apart. There, at one mean-value k-point, away from Γ, VASP relaxed 16 defect structures with PBEsol, and then, with r²SCAN, the best at each charge that the defect held. A relaxation stops, often at its first step in the second functional, once it is predicted to gain under 4 meV more in the first or 8 meV in the second, and that gain is counted. One that runs out of steps may have up to 50 meV left. The size correction (after Kumagai and Oba) uses a static permittivity of 10.0 to 14.6 by axis.", "Each charge's spin was chosen at a k-point that splits degenerate levels, and in PBEsol unless another came close there, so a higher one may be the true one. Only its likeliest places were calculated, so a lower one may have been missed. Only the nearest neighbours are listed, so longer bonds may be left out.", "The remaining notes are on the crystal's structure and ground state.", "r²SCAN puts Cu's and Ag's filled d levels too high, so such a compound's gap is typically 0.6 to 1.1 eV too narrow, and can close."], "caution": "Some of these results are doubtful; see the notes after them.", "values": {"host_band_gap_eV": 2.27, "stable_charges": [1, 0, -1, -2], "transition_levels": [{"charges": "+1/0", "above_valence_band_eV": 0.58, "below_conduction_band_eV": 1.69}, {"charges": "0/-1", "above_valence_band_eV": 1.72, "below_conduction_band_eV": 0.55}, {"charges": "-1/-2", "above_valence_band_eV": 2.16, "below_conduction_band_eV": 0.11}]}, "structure": {"cell": {"a": 6.832, "b": 11.562, "c": 7.987, "beta": 115.79}, "sites": [["Ag", "4a", 0, 0.0499, 0], ["Ag", "4a", 0.004, 0.2808, 0.455], ["Te", "4a", 0.0149, 0.3954, 0.9857], ["S", "4a", 0.2308, 0.2287, 0.1007], ["S", "4a", 0.2598, 0.4601, 0.6801], ["S", "4a", 0.281, 0.128, 0.6375]], "relaxed_in": "r²SCAN", "starting_structure": "a measured one from the Crystallography Open Database"}, "ground_state": {"method": "r²SCAN", "program": "our DFT code", "energy_above_hull_meV_per_atom": 0, "magnetic_order": "none"}, "notes_on_the_results": {"notes": ["VASP then ran HSE06 on five of the defect's structures and on the perfect cell, with the atoms held. Those are the states that were stable in r²SCAN or might become so, and the hybrid hasn't tested any other charge. The valence-band top is the perfect cell's highest level, moved by r²SCAN's step from its k-point to the true top, and the gap of 2.3 eV is HSE06's by our DFT code. These values leave out spin–orbit coupling, which narrows the ground state's gap by 0.04 eV.", "As the Fermi level rises through the gap, the defect's charge goes from +1 to 0, then −1, then −2. (+1/0) lies 0.58 eV above the valence-band top and 1.69 eV below the conduction-band bottom. (0/−1) lies 1.72 eV above the valence-band top and 0.55 eV below the conduction-band bottom. (−1/−2) lies 2.16 eV above the valence-band top and 0.11 eV below the conduction-band bottom.", "Counting from the valence-band top, the study from r²SCAN's energies, in the same gap, has (+2/+1) at 0.19 eV; (+1/0) at 0.77 eV; (0/−1) at 1.53 eV; (−1/−2) at 2.19 eV.", "At a charge of −2, it has 1 S at 2.11 Å and 1 Ag at 2.45 Å, and one S atom has moved 1.3 Å away from it. At a charge of −1, with one unpaired electron and 57% of the atoms' spin on one Te and one S, it has 1 S at 2.01 Å, and one S atom has moved 0.9 Å away from it. At a charge of 0, it has 1 S at 1.99 Å, and 2 Ag atoms have moved 0.6 to 0.7 Å away from it. At a charge of +1, with one unpaired electron and 52% of the atoms' spin on two S, it has 1 S at 1.96 Å.", "That near the conduction-band bottom, and at so high a charge, (−1/−2) may not lie in the gap at all, given the error of the correction for the cell's size.", "In the study in r²SCAN, the last electron at a charge of −2 is bound hardly more deeply, if at all, than one that traps itself in the perfect crystal, which gains perhaps 0.16 eV with its self-interaction avoided. So it may belong or pass to the host, and that charge may not be stable."], "on_the_method": {"known_error": "This sort of defect wasn't checked systematically, but donors' levels deeper than 0.1 eV were 0.3 eV from measured ones on average, and anion vacancies' 0.5 eV."}}, "run_times": {"this_property": ["Our DFT code, r²SCAN single point (12 atoms, 36 k-points): 12 s on 4 vCPUs (Intel Xeon).", "Our DFT code, HSE06 single point with band energies (12 atoms, 36 k-points, bands at 3 k-points): 1.9 min on 16 vCPUs (Intel Xeon).", "Our DFT code, r²SCAN single point with band energies (12 atoms, 84 k-points, bands at 4 k-points): 25 s on 4 vCPUs (Intel Xeon).", "Our DFT code, r²SCAN DFPT Γ-point phonons, permittivity and Born charges with their ground state (12 atoms, 63 k-points, further k-points of its own for the field's response): 84 s on 16 vCPUs (AMD EPYC).", "pydefect, finite-size charge corrections, 19 runs: 2 to 4 s each on 4 vCPUs, summing to 51 s.", "Its runs, timed or not, include those on the perfect crystal, and the semilocal search for the defect's structures."]}}